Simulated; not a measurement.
{"formula": "RbLiHg2Cl6", "space_group": "R-3", "property": "band gap", "method": {"name": "HSE06, without phonons or spin–orbit coupling, but for the values that name the coupling", "program": "dft", "known_error": "In our tests on 150 semiconductors to which it gave 1 to 4 eV, HSE06 missed the measured gap by 0.3 eV on average, and was up to about 1 eV too narrow in ionic ones."}, "notes": ["The change that spin–orbit coupling makes to the gap is from HSE06 made self-consistent with it.", "Coordinates of k are in the reciprocal axes of the conventional cell."], "values": {"band_gap_eV": 3.89, "gap_type": "indirect, but nearly direct", "valence_top_at": "zone-boundary point k = (0, 0, 1.5)", "conduction_bottom_at": "Γ", "least_direct_gap_eV": 3.9, "least_direct_gap_at": "Γ", "band_gap_with_spin_orbit_eV": 3.85, "least_direct_gap_with_spin_orbit_eV": 3.86}, "structure": {"cell": {"a": 6.6, "c": 23.373}, "sites": [["Rb", "3a", 0, 0, 0], ["Li", "3b", 0, 0, 0.5], ["Hg", "6c", 0, 0, 0.1728], ["Cl", "18f", 0.0078, 0.3251, 0.5629]], "relaxed_in": "r²SCAN+rVV10", "starting_structure": "a calculated one from the Alexandria database"}, "ground_state": {"method": "r²SCAN+rVV10", "program": "dft", "energy_above_hull_meV_per_atom": 47, "band_gap_eV": 3.05, "band_gap_with_spin_orbit_eV": 3.0, "magnetic_order": "none"}, "notes_on_the_results": {"notes": ["The remaining notes are on the crystal's structure and ground state.", "The crystal's relaxation began in space group P-1 with 10 atoms in the primitive cell, and ended within 0.03 Å of the higher symmetry of space group R-3."]}, "run_times": {"this_property": ["HSE06 single point with band energies (10 atoms, 3×3×3 k-mesh, bands at 10 k-points): 35 s on 16 vCPUs (Intel Xeon).", "HSE06 single point (10 atoms, 18 k-points): 11 s on 16 vCPUs (Intel Xeon).", "HSE06+SOC single point (10 atoms, 18 k-points): 39 s on 16 vCPUs (Intel Xeon).", "Together these used 23 vCPU-minutes."]}}